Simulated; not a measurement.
{"conductor": "TiSi2 (C54)", "space_group": "Fddd", "boundary": "(101) twin boundary", "disorientation_deg": 59, "guest": "Al in place of Ti", "series": ["The resistance that guests add to the (101) twin boundary of TiSi2 (C54)", "The resistance that Al adds to conductors' grain boundaries"], "method": "Landauer transmission at zero bias between two semi-infinite perfect crystals, from plane-wave PAW DFT in our DFT code, in r²SCAN, PBEsol and LAK (the meta-GGA of Lebeda, Aschebrock and Kümmel), all on one structure. The junction's potential comes from a slab of 138 atoms, with about 15 Å or more of each crystal, k-points that span 38 Å or more, a Gaussian smearing of 0.1 eV and no search for lower electronic states. Each crystal's potential comes from a bulk run of its own. The plane waves fade out smoothly around 360 eV in r²SCAN, 330 eV in PBEsol and 570 eV in LAK. The conductance per area, G, is averaged over the electrons' energies at 300 K, with the atoms at rest, and is summed over 957 inequivalent k-points in r²SCAN, which the program refined. With G₁ and G₂ the perfect crystals' ballistic conductances, the specific resistance is 1/G − (1/G₁ + 1/G₂)/2, a formula that takes the arriving electrons' directions to be randomised. 1 fΩ m² is 10⁻¹⁵ Ω m². Those sizes and methods are of the cell with 2.49 guests per nm². The clean boundary has the same cutoffs, in its own repeat.", "structure_found_by": "The clean boundary is flat, ordered and at 0 K. 928 trials on interatomic potentials, ranked by the learned potential PET-MAD, proposed its forms, at the crystal's own composition. r²SCAN relaxed the best in a periodic bicrystal, whose boundaries are about 14 Å apart, and this is the lowest that ended soundly, or the simplest that ties with it. It was then set between two perfect crystals at r²SCAN's lattice, which were held at the offset of that bicrystal's grains, and r²SCAN relaxed the 19 Å between them again, in a slab with about 7 Å or more of each. At 1.24 guests per nm², a learned potential proposed the guest's sites, r²SCAN relaxed 2 of them, and the lowest sound one was taken. Each denser cell starts from that site in a smaller repeat, with no new search, so it needn't be the lowest form at its coverage, and whether it would form wasn't calculated. Every cell was relaxed as a bicrystal with guests at one of its two boundaries, whose grains could part and slide, and then between perfect crystals as the clean one was. The guests are an ordered array, and not a random one. The dilute guest had no moment over 0.1 μB, so no cell has spin.", "tests": "On 15 ordered grain boundaries in 11 conductors, 25 Å of each crystal in the slab changed the resistance by at most 0.5%. Relaxing a region about 10 Å thicker around each of those boundaries changed its resistance by at most 2%. As a second code, SIESTA with TBtrans repeated 200 of our smaller ordered boundaries in PBEsol, on the same structures and by the same formula. Of those, 95 had a guest, and 183 were drawn at random. It gave no result on 2 more. Our DFT code's whole resistance differed from SIESTA's by a median 1.3%, and by at most 20%. In seven null tests, in which the guest was the host's own atom in a shaken supercell, the resistance came within 1.5% of the clean boundary's, and our margin for a real change is twice that. Without the refined run, what the guests add in the main method moved by a median 0.2% of the clean boundary's resistance, and by at most 3%, in 51 cells of 19 cases. A null test at copper's coherent twin was then 3.6% off, so without that run the margin is 7% at a boundary that reflects under a tenth.", "lab_check": "We found no usable measurement of what a known amount of an impurity adds to a boundary's resistance. On elemental metals' clean boundaries this method missed its lab check, as in earlier studies, since real polycrystals resisted up to several times as much.", "the_dilute_site": {"about": "In r²SCAN, PBEsol and RPBE, on r²SCAN's structures, scaled to each method's lattice, at a fixed length and at 0 K. A negative energy favours the boundary over the guest's lowest such site in the bulk. In 20 tests, twice the area moved such an energy by about 0.04 eV on average (3 to 6% of the mean size), and by 0.2 eV at most. The lab check above isn't of these energies.", "sort": "in place of Ti", "distance_from_the_boundary's_plane_A": 2.15}, "by_coverage": [{"guests_per_nm2": 1.24, "guests'_spacing_along_their_rows_and_between_those_A": [9.6, 8.4], "doubts": ["Some of these results are doubtful; see the notes after them."], "results": {"r²SCAN": {"specific_resistance_fOhm_m2": 1.15, "conductance_per_fOhm_m2": 0.3692, "perfect_crystal's_ballistic_conductance_per_fOhm_m2": 0.644, "percent_of_channels_reflected": 42.6, "program's_estimate_of_the_k_sum's_error_in_the_conductance_percent": 0.7}, "PBEsol": {"specific_resistance_fOhm_m2": 1.16, "conductance_per_fOhm_m2": 0.3686, "perfect_crystal's_ballistic_conductance_per_fOhm_m2": 0.643, "percent_of_channels_reflected": 42.7, "program's_estimate_of_the_k_sum's_error_in_the_conductance_percent": 0.6}, "LAK": {"specific_resistance_fOhm_m2": 1.13, "conductance_per_fOhm_m2": 0.3736, "perfect_crystal's_ballistic_conductance_per_fOhm_m2": 0.647, "percent_of_channels_reflected": 42.2, "program's_estimate_of_the_k_sum's_error_in_the_conductance_percent": 0.7}}, "clean_boundary's_specific_resistance_fOhm_m2": {"r²SCAN": 0.982, "PBEsol": 0.97, "LAK": 0.965}, "added_resistance_fOhm_m2": {"r²SCAN": 0.173, "PBEsol": 0.187, "LAK": 0.166}, "added_as_percent_of_the_clean": {"r²SCAN": 18, "PBEsol": 19, "LAK": 17}, "agreement": "All 3 methods with a value have it raise the resistance, by 17% to 19%.", "in_r²SCAN": {"guest's_neighbours_within_1.25_times_its_shortest_bonds_A": {"Si": [2.53, 2.57, 2.58, 2.68, 2.74, 2.75, 2.78, 2.85, 2.85, 2.91], "Ti": [3.1, 3.17, 3.19]}, "widening_over_the_clean_boundary_A": 0.02, "grains'_slide_from_the_start_A": 0.02, "largest_change_in_a_distance_under_3.5_A_from_the_start_A": 0.01, "guest's_Bader_charge_e": 1.86}, "notes_on_the_results": {"doubts": ["In r²SCAN and PBEsol and LAK this cell or the clean one lacks the second, refined self-consistent run, so their difference is less sure."]}}, {"guests_per_nm2": 2.49, "guests'_spacing_along_their_rows_and_between_those_A": [4.9, 8.2], "doubts": ["Some of these results are doubtful; see the notes after them."], "results": {"r²SCAN": {"specific_resistance_fOhm_m2": 1.34, "conductance_per_fOhm_m2": 0.3463, "perfect_crystal's_ballistic_conductance_per_fOhm_m2": 0.644, "percent_of_channels_reflected": 46.2, "program's_estimate_of_the_k_sum's_error_in_the_conductance_percent": 0.7}, "PBEsol": {"specific_resistance_fOhm_m2": 1.37, "conductance_per_fOhm_m2": 0.3415, "perfect_crystal's_ballistic_conductance_per_fOhm_m2": 0.643, "percent_of_channels_reflected": 46.9, "program's_estimate_of_the_k_sum's_error_in_the_conductance_percent": 0.7}, "LAK": {"specific_resistance_fOhm_m2": 1.31, "conductance_per_fOhm_m2": 0.3506, "perfect_crystal's_ballistic_conductance_per_fOhm_m2": 0.648, "percent_of_channels_reflected": 45.9, "program's_estimate_of_the_k_sum's_error_in_the_conductance_percent": 0.7}}, "clean_boundary's_specific_resistance_fOhm_m2": {"r²SCAN": 0.982, "PBEsol": 0.97, "LAK": 0.965}, "added_resistance_fOhm_m2": {"r²SCAN": 0.353, "PBEsol": 0.404, "LAK": 0.343}, "added_as_percent_of_the_clean": {"r²SCAN": 36, "PBEsol": 42, "LAK": 36}, "agreement": "All 3 methods with a value have it raise the resistance, by 36% to 42%.", "in_r²SCAN": {"guest's_neighbours_within_1.25_times_its_shortest_bonds_A": {"Si": [2.53, 2.56, 2.57, 2.68, 2.73, 2.74, 2.77, 2.85, 2.86, 2.86], "Ti": [3.11, 3.16]}, "widening_over_the_clean_boundary_A": 0.05, "grains'_slide_from_the_start_A": 0.07, "largest_change_in_a_distance_under_3.5_A_from_the_start_A": 0.07, "guest's_Bader_charge_e": 1.88}, "notes_on_the_results": {"doubts": ["In r²SCAN and PBEsol and LAK this cell or the clean one lacks the second, refined self-consistent run, so their difference is less sure."]}}], "the_boundary": {"about": "In r²SCAN, for the clean boundary in the periodic bicrystal. A bond joins unlike atoms within 3.47 Å. An atom is disturbed if its neighbours lie, as a root mean square, over a tenth of the shortest bond from their places in either grain.", "lattice_constants_A": [4.779, 8.228, 8.521], "energy_J_m2": 0.306, "excess_volume_A3_per_A2": -0.12, "repeat's_area_A2": 40.2, "the_boundary's_plane_is": "a mirror", "disturbed_atoms_per_nm2": 14.9, "net_bonds_missing_per_nm2": 0.0, "shortest_distances_A": {"bicrystal": {"Si–Si": 2.5, "Si–Ti": 2.52, "Ti–Ti": 3.14}, "bulk": {"Si–Si": 2.52, "Si–Ti": 2.55, "Ti–Ti": 3.19}}}, "structure_at_2.49_guests_per_nm2": {"guest's_place_among_the_atoms_between_counted_from_0": 18, "repeat_in_the_plane_A": [[8.228, 0.0, 0.0], [0.0, 4.885, 0.0]], "lower_crystal": {"fills_the_heights_below_A": 5.144, "vectors_A": [[0.0, 4.885, 0.0], [-8.228, 0.0, 0.0], [4.114, -1.1688, 2.0841]], "atoms_A": [["Ti", 5.143, 3.078, 8.27], ["Ti", 3.086, 1.804, 6.186], ["Si", -0.308, 0.531, 4.102], ["Si", 2.367, 0.531, 4.102], ["Si", 0.31, 1.804, 6.186], ["Si", 5.863, 1.804, 6.186]]}, "atoms_between_A": [["Ti", 1.028, 4.244, 6.185], ["Ti", 3.089, 1.802, 6.187], ["Si", 0.319, 1.799, 6.164], ["Si", 5.865, 1.81, 6.183], ["Si", 3.806, 4.244, 6.174], ["Si", 6.476, 4.256, 6.178], ["Si", 7.914, 3.071, 8.234], ["Si", 1.754, 0.647, 8.259], ["Si", 2.361, 3.087, 8.262], ["Si", 4.419, 0.642, 8.256], ["Ti", 5.139, 3.085, 8.279], ["Ti", 7.203, 0.63, 8.283], ["Si", 0.353, 4.367, 10.257], ["Si", 6.42, 1.914, 10.304], ["Si", 5.824, 4.412, 10.309], ["Si", 3.807, 1.923, 10.345], ["Ti", 3.08, 4.366, 10.35], ["Ti", 1.015, 1.913, 10.355], ["Al", 7.211, 3.208, 12.329], ["Si", 2.352, 0.768, 12.417], ["Si", 1.835, 3.207, 12.419], ["Si", 4.35, 3.23, 12.448], ["Si", 7.974, 0.77, 12.473], ["Ti", 5.191, 0.787, 12.483], ["Ti", 1.032, 4.53, 14.478], ["Si", 6.539, 4.663, 14.478], ["Ti", 3.072, 2.07, 14.48], ["Si", 3.734, 4.518, 14.507], ["Si", 5.779, 2.275, 14.511], ["Si", 0.4, 2.089, 14.545], ["Ti", 7.166, 3.25, 16.484], ["Ti", 5.133, 0.805, 16.526], ["Si", 4.402, 3.246, 16.552], ["Si", 7.917, 0.802, 16.564], ["Si", 1.751, 3.255, 16.566], ["Si", 2.347, 0.815, 16.569], ["Si", 6.462, 1.988, 18.616], ["Si", 5.861, 4.428, 18.62], ["Ti", 3.079, 4.412, 18.628], ["Ti", 1.023, 1.967, 18.632], ["Si", 3.802, 1.966, 18.645], ["Si", 0.303, 4.407, 18.648], ["Ti", 7.192, 0.7, 20.696], ["Ti", 5.135, 3.142, 20.698], ["Si", 7.909, 3.139, 20.718], ["Si", 4.417, 0.699, 20.717], ["Si", 2.356, 3.139, 20.711], ["Si", 1.742, 0.698, 20.715], ["Ti", 3.083, 1.865, 22.792], ["Ti", 1.018, 4.306, 22.792], ["Si", 3.794, 4.306, 22.795], ["Si", 6.474, 4.315, 22.787], ["Si", 0.307, 1.864, 22.795], ["Si", 5.853, 1.871, 22.787]], "upper_crystal": {"fills_the_heights_above_A": 23.829, "vectors_A": [[0.0, -4.885, 0.0], [8.228, 0.0, 0.0], [-4.114, 1.1688, 2.0841]], "atoms_A": [["Ti", -1.036, -1.849, 24.871], ["Ti", 1.021, -0.575, 22.787], ["Si", 4.415, 0.699, 20.703], ["Si", 1.741, 0.699, 20.703], ["Si", 3.798, -0.575, 22.787], ["Si", -1.756, -0.575, 22.787]]}}, "run_times": ["r²SCAN relaxation between two leads, in our DFT code (90 atoms): 9 s on one H200.", "r²SCAN relaxation of a bicrystal and its third vector, in our DFT code, 4 runs (84 to 168 atoms): 26 to 189 s each on 32 vCPUs (AMD EPYC, AMD EPYC 9755).", "r²SCAN relaxation between two leads, in our DFT code (180 atoms): 176 s on 32 vCPUs (AMD EPYC).", "r²SCAN transmission in our DFT code, 2 runs (138 to 276 atoms): 100 to 216 s each on one H100.", "PBEsol transmission in our DFT code, 2 runs (138 to 276 atoms): 97 to 208 s each on one H100.", "LAK transmission in our DFT code, 3 runs (138 to 276 atoms): 87 to 333 s each on one H100.", "r²SCAN transmission in our DFT code (138 atoms): 451 s on 32 vCPUs (AMD EPYC).", "PBEsol transmission in our DFT code (138 atoms): 385 s on 32 vCPUs (AMD EPYC).", "r²SCAN relaxation between two leads, in our DFT code (90 atoms): 14 s on one H100."]}